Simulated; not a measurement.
{"formula": "Ca2(C2O4)Cl2·2H2O", "space_group": "C2/m", "property": "Seebeck coefficient against doping and temperature", "of": {"carriers": "electrons"}, "method": {"name": "Boltzmann equation at a constant relaxation time, on r²SCAN's bands with spin–orbit coupling", "program": "The DFT code and BoltzTraP2 26.3.1", "known_error": "In our only tests with gaps over 1 eV in r²SCAN, on three oxides and TiCoSb, whose gaps reach 2.2 eV, it fell short of all 14 measured coefficients, typically by a third."}, "notes": ["BoltzTraP2 interpolated the bands from 183 k-points that symmetry leaves distinct, and misses further points near the edges by about 2 meV.", "Each mass is that of one parabolic band with as many electrons and the same conductivity or Seebeck coefficient.", "While one sign of carrier conducts, the coefficient depends on how the relaxation time changes with energy, and not on its length. The second set of values has scattering in proportion to the density of states, which in doped crystals missed measurements by more, nearly always falling short, and sometimes had the wrong sign.", "The highest power factor is sought among the dopings of 10¹⁷ to 10²¹ per cm³ that give the coefficient the carriers' own sign, and leave the Fermi level within 0.5 eV of the gap.", "Doping only moves the Fermi level in the static crystal's bands, which is crude at 10²¹ per cm³. Phonon drag and polarons are left out, and whether the crystal can be so doped or so heated isn't calculated.", "The remaining notes are on the crystal's structure and ground state.", "The gap in r²SCAN is typically 20 to 30% too narrow, by our tests."], "caution": "Some of these results are doubtful; see the notes after them.", "values": {"net_doping_per_cm3": [1e+18, 1e+19, 1e+20, 1e+21], "seebeck_coefficient_microvolt_per_K": {"300 K": [-695, -497, -299, -110], "600 K": [-752, -553, -355, -156], "900 K": [-774, -576, -377, -175]}, "seebeck_coefficient_with_scattering_by_density_of_states_microvolt_per_K": {"300 K": [-660, -462, -266, -83], "600 K": [-724, -526, -328, -131], "900 K": [-756, -557, -359, -160]}, "seebeck_coefficient_by_axis_microvolt_per_K": {"best conducting": {"300 K": [-700, -502, -304, -114], "600 K": [-756, -558, -359, -160], "900 K": [-777, -579, -380, -178]}, "second": {"300 K": [-690, -491, -294, -104], "600 K": [-744, -546, -347, -148], "900 K": [-766, -568, -369, -167]}, "third": {"300 K": [-686, -488, -292, -124], "600 K": [-782, -584, -387, -199], "900 K": [-814, -615, -417, -219]}}, "conductivity_over_relaxation_time_1e18_per_ohm_m_s": {"300 K": [0.0071, 0.071, 0.7, 6.3], "600 K": [0.0055, 0.055, 0.54, 4.8], "900 K": [0.0042, 0.042, 0.41, 3.7]}, "conductivity_over_relaxation_time_by_axis_1e18_per_ohm_m_s": {"best conducting": {"300 K": [0.011, 0.11, 1.1, 10], "600 K": [0.0091, 0.091, 0.9, 8.2], "900 K": [0.0071, 0.071, 0.7, 6.3]}, "second": {"300 K": [0.0093, 0.093, 0.92, 7.9], "600 K": [0.0068, 0.068, 0.67, 5.8], "900 K": [0.005, 0.05, 0.49, 4.3]}, "third": {"300 K": [0.00061, 0.0061, 0.06, 0.5], "600 K": [0.00051, 0.0051, 0.051, 0.49], "900 K": [0.00047, 0.0047, 0.047, 0.45]}}, "fermi_level_above_the_conduction_band_bottom_eV": {"300 K": [-0.15, -0.09, -0.03, 0.06], "600 K": [-0.35, -0.23, -0.11, 0.02], "900 K": [-0.57, -0.4, -0.22, -0.02]}, "conductivity_mass_in_electron_masses": {"300 K": [4.0, 4.0, 4.0, 4.5], "600 K": [5.2, 5.2, 5.2, 5.8], "900 K": [6.7, 6.8, 6.8, 7.6]}, "seebeck_mass_in_electron_masses": {"300 K": [4.8, 4.8, 4.7, 4.0], "600 K": [3.7, 3.7, 3.7, 3.2], "900 K": [2.9, 2.9, 2.9, 2.6]}, "highest_power_factor_over_relaxation_time_1e10_W_per_m_K2_s": {"300 K": 9.1, "600 K": 12, "900 K": 12}, "doping_at_that_power_factor_per_cm3": {"300 K": 4e+20, "600 K": 7e+20, "900 K": 8e+20}, "seebeck_coefficient_at_that_power_factor_microvolt_per_K": {"300 K": -174, "600 K": -190, "900 K": -196}, "gap_of_these_bands_eV": 4.07}, "structure": {"cell": {"a": 9.779, "b": 7.346, "c": 6.931, "beta": 130.84}, "sites": [["Ca", "4i", 0.1364, 0, 0.8866], ["H", "8j", 0.0903, 0.2722, 0.5282], ["C", "4g", 0, 0.3942, 0], ["O", "4h", 0, 0.1895, 0.5], ["O", "8j", 0.1108, 0.3178, 0.9916], ["Cl", "4i", 0.2362, 0, 0.3784]], "relaxed_in": "r²SCAN", "starting_structure": "a measured one from the Crystallography Open Database"}, "ground_state": {"method": "r²SCAN", "program": "dft", "energy_above_hull_meV_per_atom": 2, "magnetic_order": "none"}, "notes_on_the_results": {"notes": ["The bands have a gap of 4.07 eV, against a gap of 4.07 eV without spin–orbit coupling.", "Within 0.3 eV of their bottom, the conduction bands have minima at Γ (one valley).", "The values without an axis are for grains of all orientations side by side. In so low a symmetry the axes are the conductivity's principal ones, which are found anew at each doping and temperature. It can conduct under 5% as well along the third as it does at best, so the coefficient there is of little use."]}, "run_times": {"this_property": ["r²SCAN+SOC single point with band energies, 2 runs (16 atoms, 45 k-points): 17 s (bands at 63 k-points) and 36 s (bands at 160 k-points) on 16 vCPUs (Intel Xeon).", "BoltzTraP2, band interpolation and Boltzmann transport (16 atoms, 9 bands, 183 irreducible k-points): 6 s on 4 vCPUs (AMD EPYC).", "BoltzTraP2, band interpolation and search for valleys (16 atoms, 9 bands, 183 irreducible k-points): 2 s on 4 vCPUs (AMD EPYC).", "Together these used 15 vCPU-minutes."]}}